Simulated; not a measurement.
{"formula": "Sr2FeWO6", "space_group": "P2_1/c", "property": "effective masses", "method": {"name": "r²SCAN+U without spin–orbit coupling or phonons, as the bare bands' conductivity masses, averaged over each edge's carriers at 300 K", "program": "The DFT code and BoltzTraP2 26.3.1"}, "notes": ["A carrier's mass is the harmonic mean over directions.", "The distance to the next band is the least at one k-point, among the states within 0.1 eV of the edge.", "Spin–orbit coupling on its heavy atoms can change the masses markedly.", "The moments are held in their order, which a real crystal may have lost at 300 K. Another order, even of nearly the same energy, can halve or double a heavy mass.", "Values are capped at 50 mₑ. A heavier mass is only rough, and the interpolation's noise can make it far too light.", "These masses can depend strongly on the U, and with the same U two codes differed by a quarter in one of our tests. Real carriers in such a crystal may hop as small polarons, which are left out.", "The remaining notes are on the crystal's structure and ground state.", "In our tests on oxides, the gap in r²SCAN with a U missed measured ones by 0.5 eV on average, and was about as often too wide as too narrow.", "r²SCAN+U can choose the wrong magnetic order, or give one to a crystal that really has none."], "caution": "Some of these results are doubtful; see the notes after them.", "structure": {"cell": {"a": 5.695, "b": 5.674, "c": 9.721, "beta": 126.11}, "sites": [["Sr", "4e", 0.2533, 0.0246, 0.7488], ["Fe", "2a", 0, 0, 0], ["W", "2d", 0.5, 0, 0.5], ["O", "4e", 0.1982, 0.0058, 0.2584], ["O", "4e", 0.2718, 0.7102, 0.0318], ["O", "4e", 0.3219, 0.2367, 0.0298]], "relaxed_in": "r²SCAN+U (U = 2.5 eV on Fe and 3 eV on W)", "starting_structure": "a measured one from the Crystallography Open Database"}, "values": {"electron_mass_mₑ": 2.4, "electron_masses_by_direction_mₑ": {"at 9° from c": 1.5, "at 9° from the normal to the bc plane": 3.4, "along b": 3.5}, "electron_density_of_states_mass_mₑ": 6.0, "effective_density_of_conduction_states_at_300_K_per_cm3": 3.7e+20, "distance_to_the_next_conduction_band_of_its_spin_eV": 0.0, "hole_mass_mₑ": 5.9, "hole_masses_by_direction_mₑ": {"along b": 2.0, "at 21° from the normal to the ab plane": "over 50", "at 21° from a": "over 50"}, "hole_density_of_states_mass_mₑ": 13, "effective_density_of_valence_states_at_300_K_per_cm3": 1.2e+21, "distance_to_the_next_valence_band_of_its_spin_eV": 0.0}, "ground_state": {"method": "r²SCAN+U", "program": "dft", "energy_above_hull_meV_per_atom": 0, "magnetic_order": "antiferromagnetic"}, "notes_on_the_results": {"notes": ["Two bands of one spin meet at the conduction bottom.", "Holes: 1.97 mₑ along b, 360 at 21° from the normal to the ab plane and 830 at 21° from a, with a harmonic mean of 5.88. Their density-of-states mass, with all bands and valleys, is 12.9 mₑ. Two bands of one spin meet at the edge.", "The magnetic cell is twice as large as the crystal's primitive cell. That folds the bands, so the next band can be the same one, brought from another wavevector.", "The remaining notes are on the crystal's structure and ground state.", "The lowest calculated mixture of competing phases rests on the fitted energy of Fe, with which that metal's compounds are usually off by 0.1 eV for each of its atoms, and seldom by over 0.3. Alloys and other metal-rich compounds of Fe are left out in r²SCAN+U, and one of them might lower the mixture."], "on_the_method": {"known_error": "We have no test on magnets or on bands as narrow as its holes', whose masses depend strongly on the functional and the U, and whose real carriers often hop as small polarons."}}, "run_times": {"this_property": ["r²SCAN+U single point with band energies, 7 runs (40 atoms, 80 k-points, spin-polarised): from 36 s (bands at 2 k-points) to 4.3 min (bands at 320 k-points) on 16 vCPUs (AMD EPYC), summing to 16 min.", "BoltzTraP2, band interpolation and Boltzmann transport (40 atoms, 18 bands, 613 irreducible k-points): 35 s on 4 vCPUs (AMD EPYC).", "Together these used 4.3 vCPU-hours."]}}